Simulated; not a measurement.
{"formula": "BaAg2SiTe2S2", "space_group": "Fmm2", "property": "refractive index and optical absorption", "method": {"name": "r²SCAN+rVV10 by independent particles, moved to HSE06's gap, without excitons, local fields, phonons or spin–orbit coupling", "program": "dft", "known_error": "In our tests on 54 crystals with direct gaps over 1.2 eV, it missed the refractive index measured below the gap by 3% on average, while Abbe numbers were about a quarter too high, and absorption near the edge was often only half the measured."}, "notes": ["If p, d or f levels of Te form a band edge, spin–orbit coupling mixes them, which can brighten a weak or forbidden transition, though not one that parity forbids, and can shrink the spread between polarisations.", "The onsets share the error of HSE06's gap. In our tests on 80 compounds of Cu or Ag, HSE06 missed the measured gap by 0.35 eV on average, and was usually too narrow.", "Coordinates of k are in the reciprocal axes of the conventional cell.", "The remaining notes are on the crystal's structure and ground state.", "r²SCAN+rVV10 puts Cu's and Ag's filled d levels too high, so such a compound's gap is typically 0.6 to 1.1 eV too narrow, and can close."], "caution": "Some of these results are doubtful; see the notes after them.", "values": {"refractive_index_at_long_wavelengths": 2.62, "electronic_permittivity": 6.87, "refractive_index_at_589_nm": 2.88, "refractive_index_at_589_nm_by_polarisation": {"along a": 2.87, "along b": 3.0, "along c": 2.75}, "birefringence_at_long_wavelengths": 0.185, "birefringence_at_589_nm": 0.25, "abbe_number": null, "onset_of_direct_absorption_at_1_per_μm_eV": 2.5, "onset_above_band_gap_eV": 0.77, "onset_of_direct_absorption_at_10_per_μm_eV": 3.08, "direct_absorption_at_589_nm_per_μm": 0.071, "efficiency_of_an_ideal_solar_cell_0.5_μm_thick_by_direct_absorption_percent": 9.5}, "structure": {"cell": {"a": 9.722, "b": 10.676, "c": 8.297}, "sites": [["Ag", "8b", 0.25, 0.25, 0], ["Ba", "4a", 0, 0, 0.2184], ["Si", "4a", 0, 0, 0.6915], ["Te", "8c", 0, 0.1939, 0.8641], ["S", "8d", 0.1835, 0, 0.5553]], "relaxed_in": "r²SCAN+rVV10", "starting_structure": "a calculated one from the Open Quantum Materials Database"}, "ground_state": {"method": "r²SCAN+rVV10", "program": "dft", "energy_above_hull_meV_per_atom": 82, "magnetic_order": "none"}, "notes_on_the_results": {"notes": ["Every transition is moved up by 0.54 eV, which makes the least direct gap 1.76 eV, as in HSE06. The band gap in HSE06 is 1.73 eV, and without phonons nothing is absorbed between the two.", "The transition across r²SCAN+rVV10's least direct gap, at the zone-boundary point k = (0, 0, 1), is forbidden or nearly so: its Kane energy 2|p|²/m is under 0.01 eV. The first transition at that point whose mean Kane energy is 1 eV or more lies 1.99 eV higher.", "Direct absorption that is under 1 per μm, but can still matter in a thick piece, begins at the least direct gap of 1.76 eV.", "Some polarisation reaches 1 per μm at 2.44 eV, and at 2.76 eV all of them do, a spread of 0.32 eV. By axis, it is first reached at 2.76 eV along a, 2.44 eV along b and 2.50 eV along c.", "Up to 9 eV, the mean ε₂, smoothed by 0.1 eV, has peaks of 8.5 at 4.1 eV, 9.9 at 4.7 eV and 9.0 at 5.9 eV.", "Light of 589 nm lies above the direct gap, so the index there is the real part of a complex one, which we haven't tested and which can change fast with the wavelength. The mean index rises by 0.2945 from 656 to 486 nm, for an Abbe number of 6.4, which doesn't count, since the crystal absorbs at or near those wavelengths.", "Sunlight (AM1.5G) offers 21.6 mA/cm² above the band gap of 1.73 eV, of which a film 500 nm thick on a mirror, with no reflection at its front, absorbs 7.4. With only the radiative loss of a perfect absorber with that gap, a film's efficiency would be 9.5%."]}, "run_times": {"this_property": ["HSE06 single point with band energies (8 atoms, 75 k-points, bands at 4 k-points): 38 s on 16 vCPUs (Intel Xeon).", "r²SCAN+rVV10 single point with independent-particle optics (8 atoms, 72 k-points, 36-point k-mesh for the optics, 93 bands, k·p interpolation between the k-points): 46 s on 4 vCPUs (Intel Xeon).", "r²SCAN+rVV10 single point with independent-particle optics (8 atoms, 72 k-points, 1 k-point for the optics, 18 empty bands): 49 s on 4 vCPUs (Intel Xeon).", "Together these used 16 vCPU-minutes."]}}